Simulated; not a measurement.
{"formula": "Pd7Ag", "space_group": "Fm-3m", "property": "relaxed structure and formation energy", "method": {"name": "r²SCAN", "program": "dft", "known_error": "On alloys and other crystals with few anions or none in our tests, it missed measured formation enthalpies by 0.05 eV per atom and volumes by 1.5% on average. Its competing phases and elements may have used one too. Put on one zero, their energies agreed within 0.13 meV per atom in nine of ten, but about one magnetic run in fifty ended in another state."}, "notes": ["A learned potential took the relaxation's first steps, and DFT finished it. No distortion of lower symmetry was looked for, except any that an order of spins or orbitals brings, so the crystal may be unstable against one.", "The hull is built from a list of measured and predicted phases of these elements, in the same method. Most of those were relaxed by a learned potential and then loosely by DFT, which in a few left the potential's cell as it was.", "In our tests the cohesive energies of 22 transition metals missed by 0.4 eV per atom on average, and a compound carries its elements' errors in proportion.", "The states at the Fermi level are averaged over about 0.1 eV.", "A label such as Pd1 counts that element's sites, in the structure's order.", "The formation energy is relative to fcc Pd (ferromagnetic in r²SCAN, unlike the real metal; the moments lower it by about 10 meV per atom) and fcc Ag.", "Our list of phases has no other structure of this formula, so none was compared."], "caution": "Some of these results are doubtful; see the notes after them.", "structure": {"cell": {"a": 7.868}, "sites": [["Pd", "4a", 0, 0, 0], ["Pd", "24d", 0, 0.25, 0.25], ["Ag", "4b", 0.5, 0.5, 0.5]], "relaxed_in": "r²SCAN", "before_relaxation": {"source": "a calculated one from the Alexandria database", "space_group": "Fm-3m", "cell": {"a": 7.94}, "sites": [["Pd", "4a", 0, 0, 0], ["Pd", "24d", 0, 0.25, 0.25], ["Ag", "4b", 0.5, 0.5, 0.5]]}}, "values": {"formation_energy_eV_per_atom": -0.016, "energy_above_hull_meV_per_atom": 3, "cohesive_energy_eV_per_atom": 3.96, "band_gap_eV": 0.0, "states_at_fermi_level_per_eV_per_atom": 1.14, "unenhanced_sommerfeld_coefficient_mJ_per_K2_per_mol_of_atoms": 2.68, "density_g_per_cm3": 11.63, "volume_Å3_per_atom": 15.22, "magnetic_order": "ferromagnetic", "kind_of_order_is_decided_in_this_method": true, "net_moment_μB_per_formula_unit": 1.97, "dimensions_of_bonding": 3, "is_polar": false, "nearest_neighbours_Å": {"Pd–Ag": 2.78, "Pd–Pd": 2.78}, "neighbours": {"Pd1": "12 Pd at 2.78 Å [cuboctahedron]", "Pd2": "10 Pd at 2.78 Å and 2 Ag at 2.78 Å [cuboctahedron]", "Ag": "12 Pd at 2.78 Å [cuboctahedron]"}, "lowest_mixture_of_other_formulas": [{"formula": "Pd", "share_of_atoms": 0.75}, {"formula": "PdAg", "space_group": "R-3m", "share_of_atoms": 0.25, "formation_energy_eV_per_atom": -0.076, "structure_is_from": "the Materials Project"}], "energy_above_that_mixture_meV_per_atom": 3}, "notes_on_the_results": {"notes": ["The relaxed crystal is itself among the listed phases, one from Alexandria.", "DFT often gives a metal weak moments that the real one lacks, so this one's may not be real."]}, "run_times": {"relaxation_and_ground_state": ["The learned potential PET-MAD, first guess at the structure, which DFT may not use (8 atoms): 11 s on 4 vCPUs (AMD EPYC).", "r²SCAN single point, 8 runs (8 atoms): from 6 s (7×7×7 k-mesh, light settings) to 17 s (9×9×9 k-mesh, spin-polarised) on 4 vCPUs (AMD EPYC), summing to 89 s.", "r²SCAN relaxation (8 atoms, 7×7×7 k-mesh, spin-polarised, 4 steps): 13 s on 4 vCPUs (AMD EPYC).", "r²SCAN single point, 4 runs (8 atoms, 7×7×7 k-mesh, spin-polarised, light settings): 15 to 59 s each on 4 vCPUs (AMD EPYC), summing to 2.4 min.", "r²SCAN single point, 5 runs (16 atoms, spin-polarised, light settings): from 37 s to 73 s (both of those: 216 k-points) on 16 vCPUs (AMD EPYC), summing to 4.2 min.", "r²SCAN single point with band energies (8 atoms, 9×9×9 k-mesh, bands at 72 k-points, spin-polarised): 21 s on 4 vCPUs (AMD EPYC).", "Together these used 86 vCPU-minutes."]}}